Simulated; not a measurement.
{"formula": "CaLaGa3O7", "space_group": "Cmm2", "property": "relaxed structure and formation energy", "method": {"name": "r²SCAN", "program": "dft", "known_error": "On oxides and halides in our tests, it missed measured formation enthalpies by 0.07 eV per atom and volumes by 1% on average. Its competing phases and elements may have used any of our builds. Put on one zero, their energies agreed within 0.13 meV per atom in nine of ten, but about one magnetic run in fifty ended in another state."}, "notes": ["A learned potential took the relaxation's first steps, and DFT finished it. No distortion of lower symmetry was looked for, except any that an order of spins or orbitals brings, so the crystal may be unstable against one.", "The hull is built from a list of measured and predicted phases of these elements, in the same method. Most of those were relaxed by a learned potential and then loosely by DFT, which in a few left the potential's cell as it was.", "A label such as Ga1 counts that element's sites, in the structure's order.", "The relaxed crystal is itself among the listed phases, one from the Materials Project.", "The gap in r²SCAN is typically 20 to 30% too narrow, by our tests."], "structure": {"cell": {"a": 11.117, "b": 11.372, "c": 5.267}, "sites": [["Ca", "4d", 0.1589, 0, 0], ["La", "4e", 0, 0.3357, 0.0256], ["Ga", "4c", 0.25, 0.25, 0.5288], ["Ga", "4d", 0.3514, 0, 0.5524], ["Ga", "4e", 0, 0.14, 0.4822], ["O", "2a", 0, 0, 0.3125], ["O", "2b", 0, 0.5, 0.7105], ["O", "4d", 0.3608, 0, 0.2108], ["O", "4e", 0, 0.1399, 0.8239], ["O", "8f", 0.124, 0.2179, 0.3166], ["O", "8f", 0.2139, 0.3756, 0.733]], "relaxed_in": "r²SCAN", "before_relaxation": {"source": "a calculated one from the Materials Project", "space_group": "Cmm2", "cell": {"a": 11.247, "b": 11.458, "c": 5.315}, "sites": [["Ca", "4d", 0.1598, 0, 0], ["La", "4e", 0, 0.3355, 0.0218], ["Ga", "4c", 0.25, 0.25, 0.5195], ["Ga", "4d", 0.3521, 0, 0.5483], ["Ga", "4e", 0, 0.1408, 0.4788], ["O", "2a", 0, 0, 0.3105], ["O", "2b", 0, 0.5, 0.7116], ["O", "4d", 0.3619, 0, 0.2064], ["O", "4e", 0, 0.1428, 0.8203], ["O", "8f", 0.1242, 0.2165, 0.306], ["O", "8f", 0.2137, 0.3749, 0.7274]]}}, "values": {"formation_energy_eV_per_atom": -2.668, "energy_above_hull_meV_per_atom": 2, "cohesive_energy_eV_per_atom": 5.54, "band_gap_eV": 3.97, "gap_is_direct": true, "least_direct_gap_eV": 3.97, "density_g_per_cm3": 4.99, "volume_Å3_per_atom": 13.87, "magnetic_order": "none", "dimensions_of_bonding": 3, "is_polar": true, "nearest_neighbours_Å": {"Ga–O": 1.8, "Ca–O": 2.41, "La–O": 2.46}, "neighbours": {"Ca": "8 O (6 at 2.41 to 2.55 and 2 at 3.01 Å)", "La": "8 O at 2.46 to 2.87 Å", "Ga1, Ga2 and Ga3": "4 O at 1.80 to 1.86 Å [GaO₄, with angles of 96 to 122°]", "O1": "2 Ga at 1.83 Å (121° apart) and 2 Ca at 2.41 Å", "O2": "2 Ga at 1.85 Å (126° apart) and 2 La at 2.50 Å", "O3": "1 Ga at 1.80 Å, 1 Ca at 2.50 Å and 2 La at 2.62 Å", "O4": "1 Ga at 1.80 Å, 1 La at 2.47 Å and 2 Ca at 2.55 Å", "O5": "2 Ga at 1.83 and 1.86 Å (112° apart), 1 La at 2.46 Å and 1 Ca at 3.01 Å", "O6": "2 Ga at 1.83 and 1.85 Å (112° apart), 1 Ca at 2.45 Å and 1 La at 2.87 Å"}, "shortest_distances_of_other_pairs_Å": {"Ga–Ga": 3.06, "Ca–Ga": 3.18, "La–Ga": 3.28, "Ca–Ca": 3.53, "La–La": 3.74}, "lowest_mixture_of_other_formulas": [{"formula": "CaGa2O4", "space_group": "Pna2_1", "share_of_atoms": 0.583, "formation_energy_eV_per_atom": -2.459, "structure_is_from": "the Materials Project"}, {"formula": "LaGaO3", "space_group": "Pnma", "share_of_atoms": 0.417, "formation_energy_eV_per_atom": -2.966, "structure_is_from": "the Materials Project"}], "energy_above_that_mixture_meV_per_atom": 2}, "notes_on_the_results": {"notes": ["Through its 8 O, Ca shares a face with 1 Ca, edges with 4 La and 3 Ga, and corners with 7 Ga. Through its 8 O, La shares a face with 1 La, edges with 4 Ca and 3 Ga, and corners with 7 Ga. Through its 4 O, Ga1 shares corners with 4 Ca, 4 La and 4 Ga (Ga–O–Ga 112°). Through its 4 O, Ga2 shares edges with 1 Ca and 2 La, and corners with 1 Ca, 2 La and 3 Ga (Ga–O–Ga 112 to 126°). Through its 4 O, Ga3 shares edges with 2 Ca and 1 La, and corners with 2 Ca, 1 La and 3 Ga (Ga–O–Ga 112 to 121°).", "The formation energy is relative to fcc Ca, double hcp La, α-Ga and O₂ molecules.", "Another structure of this formula, one built by analogy with a form of CaLaAl₃O₇, in space group P2_1, lies 5 meV per atom below the crystal, which counts as a tie, and has nearly the same volume.", "No moments survive from a start with parallel spins.", "The band gap is direct, at Γ."]}, "run_times": {"relaxation_and_ground_state": ["The learned potential PET-MAD, first guess at the structure, which DFT may not use (24 atoms): 14 s on 4 vCPUs (AMD EPYC).", "r²SCAN single point (24 atoms, 24 k-points, spin-polarised): 18 s on 4 vCPUs (Intel Xeon 6975P-C).", "r²SCAN single point (24 atoms, 128 k-points): 16 s on 16 vCPUs (AMD EPYC).", "r²SCAN relaxation (24 atoms, 24 k-points, 5 steps): 60 s on 4 vCPUs (Intel Xeon Platinum 8124M).", "r²SCAN single point with band energies, 2 runs (24 atoms, 24 k-points): 30 s (bands at 4 k-points) and 35 s (bands at 58 k-points) on 4 vCPUs.", "Together these used 15 vCPU-minutes."]}}